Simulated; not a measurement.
{"formula": "CuMg2InS4", "space_group": "I-42m", "property": "point defect", "of": {"defect": "Mg vacancy"}, "method": {"name": "r²SCAN supercell at one k-point, searched from several starting structures in PBEsol, corrected for its size, and set against HSE06's band edges", "program": "VASP 6.6.1, with our DFT code for the band edges and the permittivity, and pydefect 0.10.1 for the correction"}, "notes": ["Charges from +4 to −2 were calculated, in a supercell of 48 atoms whose images lie 10.5 Å apart. There, at one mean-value k-point, away from Γ, VASP relaxed 27 defect structures with PBEsol, and then, with r²SCAN, the best at each charge that the defect held. A relaxation stops, often at its first step in the second functional, once it is predicted to gain under 4 meV more in the first or 8 meV in the second, and that gain is counted. One that runs out of steps may have up to 50 meV left. The size correction (after Kumagai and Oba) uses a static permittivity of 7.9 to 8.0 by axis.", "At a charge of 0 or above, the vacancy's holes can bond the anions around it in many ways. So further starting structures brought those anions together, or moved one towards the empty site. The most promising new structures, if any, were also relaxed in r²SCAN, and count where it finds them clearly lower. A still lower one isn't ruled out.", "The remaining notes are on the crystal's structure and ground state.", "r²SCAN puts Cu's and Ag's filled d levels too high, so such a compound's gap is typically 0.6 to 1.1 eV too narrow, and can close."], "caution": "Some of these results are doubtful; see the notes after them.", "structure": {"cell": {"a": 5.609, "c": 11.159}, "sites": [["Cu", "2a", 0, 0, 0], ["Mg", "4d", 0, 0.5, 0.25], ["In", "2b", 0, 0, 0.5], ["S", "8i", 0.2385, 0.2385, 0.1223]], "relaxed_in": "r²SCAN", "starting_structure": "a calculated one, made by putting other elements into a structure from the Materials Project or the Crystallography Open Database and relaxing it with the learned potential PET-OMat"}, "values": {"host_band_gap_eV": 2.4, "stable_charges": [0, -1, -2], "further_charges_may_be_stable": true, "transition_levels": [{"charges": "0/-1", "above_valence_band_eV": null, "below_conduction_band_eV": null}, {"charges": "-1/-2", "above_valence_band_eV": 1.51, "below_conduction_band_eV": 0.89}], "formation_energy_with_fermi_level_at_valence_band_top_eV": {"+2": 2.44, "0": 2.32, "-1": 2.52, "-2": 4.04}, "formation_energy_with_fermi_level_in_mid_gap_eV": 1.32, "growth_for_these_energies": {"favours_the_defect": "most", "chemical_potentials_from_elements_at_0_K_eV": {"Mg": -3.22}, "in_equilibrium_with": ["the phases into which the crystal would decompose, in its place", "solid MgS from the Materials Project", "solid CuInS₂ from the Materials Project", "solid Cu₂InS₃ from Alexandria", "solid MgIn₂S₄ from the Materials Project"]}, "opposite_growth": {"chemical_potentials_from_elements_at_0_K_eV": {"Mg": -2.2}, "in_equilibrium_with": ["the phases into which the crystal would decompose, in its place", "elemental Cu", "solid CuInS₂ from the Materials Project", "solid MgIn₂S₄ from the Materials Project"], "adds_to_formation_energy_eV": 1.02}, "unpaired_electrons": {"0": 2, "-1": 1, "-2": 0}}, "ground_state": {"method": "r²SCAN", "program": "our DFT code", "energy_above_hull_meV_per_atom": 28, "magnetic_order": "none"}, "notes_on_the_results": {"notes": ["Aligned by the mean electrostatic potential, HSE06's valence-band top lies 0.77 eV below r²SCAN's, and its conduction-band bottom 0.09 eV above r²SCAN's, whose gap is 1.54 eV with the supercell's settings. Unless it is said below, a deep level stays put while those edges move, so its depth changes by that edge's shift.", "At a charge of 0 the hole has a wide orbital made of the band's own states, so that hole's energy is counted from the valence-band top, and moves with it from r²SCAN to HSE06. It isn't clear whether one of its orbitals shifts with a band edge from r²SCAN to HSE06, which leaves its donor level and its acceptor level unsettled.", "At a charge of −2, its 4 nearest S (at first 2.44 Å away) move about 0.05 Å inwards. At a charge of −1, with one unpaired electron and 55% of the atoms' spin on four Cu, its 4 nearest S (at first 2.44 Å away) move about 0.05 Å inwards. At a charge of 0, with two unpaired electrons and 70% of the atoms' spin on four Cu and three S, its 4 nearest S (at first 2.44 Å away) move about 0.05 Å inwards.", "At a charge of +2 it or the atoms near it can rearrange, but the best such structure that was found misses being stable by 0.11 eV where it comes nearest: one S atom nearby moves 2.2 Å, into the empty site, and then has 2 S at 2.15 Å.", "These energies put the crystal 28 meV per atom above its competing phases of other formulas, which is within the functional's error, so it is taken as level with them, which narrows the chemical potentials' range or fixes them.", "The following capture's numbers are only for information, and aren't settled, since its level may in truth be shallow. At a charge of −2 the defect can capture a hole from the valence-band top, which frees 1.51 eV. The atoms then move, by 0.7 amu^½ Å in mass-weighted distance, and give 0.11 eV to phonons, so the emission peaks at 1.40 eV. Of that relaxation, 0.09 eV is the correction for the cell's size, mostly for the ions' polarisation beyond it. The motion and its forces are only those within the cell. They relax too little within the cell for the phonons' energy to be told from noise, but by a classical estimate the band is 0.18 eV wide at half its height at 300 K. As it came, that energy is 34 meV, for a Huang–Rhys factor of 3.3, which is only for information. The two states' parabolas cross 4.3 eV up, which is the classical barrier to capture without light. Any error in HSE06's gap passes into these energies.", "With the Fermi level at the valence-band top, In on Mg's site and a distant vacancy of In together cost 0.5 eV less, so there this vacancy may turn into such a pair. With the Fermi level at the conduction-band bottom, Cu on Mg's site and a distant vacancy of Cu together cost 0.9 eV less, so there this vacancy may turn into such a pair.", "These numbers aren't settled, and are only for information. Counted from the valence-band top, the runs put the level (0/−1) at 0.20 eV.", "With the Fermi level at the valence-band top, the formation energy is 3.21 eV at a charge of +4, 2.45 eV at +3 and 2.68 eV at +1. By these runs those charges are never stable, and in a larger cell the defect may not keep them.", "With the Fermi level less than 0.39 eV below the conduction-band bottom its energy is below zero, so it would form until it had pushed the Fermi level back.", "The depth of the level (−1/−2) is nearly all the valence-band top's move to HSE06's and the size correction, so it may in truth be shallow. Each charge's spin was chosen at a k-point that splits degenerate levels, and in PBEsol unless another came close there, so a higher one may be the true one. Only the nearest neighbours are listed, so longer bonds may be left out. HSE06 often makes so wide a gap too narrow, by a few tenths of an eV or, in the widest, by over 2 eV, so levels may lie further from one edge or both than is given, and one just inside the true gap may be missed. The edges' error also passes into the formation energies of charged states, and of those with a shallow or localised carrier."], "on_the_method": {"known_error": "This sort of defect wasn't checked systematically, but donors' levels deeper than 0.1 eV were 0.4 eV from measured ones on average, and anion vacancies' 0.6 eV; formation energies were 0.5 eV off for Schottky and Frenkel pairs, nearly all in halides, and a like calculation of neutral oxygen vacancies was 0.8 eV off."}}, "run_times": {"this_property": ["Our DFT code, r²SCAN single point (8 atoms, 75 k-points): 8 s on 4 vCPUs (AMD EPYC).", "Our DFT code, HSE06 single point (8 atoms, 75 k-points): 22 s on 16 vCPUs (AMD EPYC).", "Our DFT code, r²SCAN single point with band energies (8 atoms, 5×5×5 k-mesh, bands at 4 k-points): 8 s on 4 vCPUs (AMD EPYC).", "Our DFT code, r²SCAN DFPT Γ-point phonons, permittivity and Born charges with their ground state (8 atoms, 5×5×5 k-mesh, further k-points of its own for the field's response): 29 s on 16 vCPUs (AMD EPYC).", "pydefect, finite-size charge corrections, 35 runs: 2 to 3 s each on 4 vCPUs (Intel Xeon), summing to 81 s.", "Its runs, timed or not, include those on the perfect crystal, and any on an element, but not those behind its hull of competing phases."]}}